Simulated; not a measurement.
{"property": "adsorption energy", "adsorbate": "CF4", "adsorbate_name": "carbon tetrafluoride", "adsorbate_formula": "CF4", "surface": "amorphous SiO₂ with 4.1 OH per nm²", "series": ["Adsorption of the fluoromethanes on amorphous SiO₂ with 4.1 OH per nm², changing the number of F", "Adsorption of the fluorocarbons on amorphous SiO₂ with 4.1 OH per nm², changing the carbon frame", "Adsorption of CFx on amorphous SiO₂ with 4.1 OH per nm², changing the number of F", "Adsorption of compounds of C on amorphous SiO₂ with 4.1 OH per nm², changing the ligands", "Adsorption of the compounds MF4 on amorphous SiO₂ with 4.1 OH per nm², changing the central atom M", "Adsorption of CF4 on hydroxylated amorphous oxides, changing the oxide", "Adsorption of CF4 on hydroxylated SiO₂, changing its form and face", "Adsorption of CF4 on the metals, nitrides and oxides that meet in selective deposition, changing the surface", "Adsorption of CF4 on amorphous SiO₂, changing how the surface is ended"], "definition": "The energy of the slab with one adsorbate, less those of the relaxed clean slab and the free adsorbate, so that a negative one means binding. It has no zero-point, thermal or spin–orbit term.", "method": "Plane-wave PAW DFT, with a dipole correction and Gaussian smearing of 0.01 eV, extrapolated to none. r²SCAN+rVV10 relaxed the slabs at a cutoff of 570 eV with the Γ point. rev-vdW-DF2, RPBE-D3, HSE06-D3 and ωB97M-V are self-consistent single points on those structures, at 510 eV (570 for ωB97M-V). D3 is the dftd3 library's, with zero damping for RPBE and Becke–Johnson damping for HSE06. The free adsorbate is in a box, at Γ. The DFT code's cutoffs are the middle of a smooth edge, and its single points have its search for lower electronic states. The slab's runs have no spin, and that with the adsorbate was tested for a magnetic state.", "slab": "The slab was cut from a glass that the learned potential PET-MAD-S 1.6 quenched from the melt, and that r²SCAN+rVV10 relaxed to zero stress. Its lower part is held, and the cut bonds there are capped with H or OH. That potential chose which silanols to condense, and annealed the top, and r²SCAN+rVV10 then chose among several forms. Its cell has 60 O, 29 Si and 12 H, and one adsorbate on one side, which is 0.69 per nm².", "search": "The learned potential PET-MAD with D3 and another learned potential proposed poses from 208 starts and 48 further moves. DFT took a few steps in 10 trials, and went on to relax 4. The search was for the whole molecule, and didn't look for its reactions, whose products may lie much lower. Starts were put in contact, so a barrier may lie between the gas and a structure here.", "known_errors": "Against 14 measured energies of small molecules on hydroxylated silica, r²SCAN+rVV10 failed our check. It missed them by 0.51 eV on average (95% of their mean), mostly binding too strongly, and changes between like cases by 0.30 eV (326%). The other methods' errors in the energies were 83% in rev-vdW-DF2, 78% in RPBE-D3, 101% in HSE06-D3 and 93% in ωB97M-V. All but one of those cases set a powder against the best site of a small patch of glass, which has deep hollows and strained Si. They leave out additions across a Si–O bond, by a rule made after the first results. On quartz, the one crystal, r²SCAN+rVV10's error was 5%. None of those adsorbates had F. In 76 adsorptions of molecules on silicon and, less often, its oxide and nitride, mostly weak ones, the mean differences from our values corrected to CCSD(T) were 8% (0.05 eV) for r²SCAN+rVV10, 10% for rev-vdW-DF2, 12% for ωB97M-V, 15% for RPBE-D3 and 17% for HSE06-D3. In 70 random cases, two searches that were at least as thorough as this one differed by over 0.05 eV in five (by up to 1.2 eV, or about 50%), and in a sixth only one of them found a minimum with the molecule whole. So a lower structure is missed in a few per cent or more. In 25 cases, 1.3 to 2 times the area moved the energy by 0.02 eV on average (1%), and 0.19 at most. In 27 cases on nine crystalline faces, a slab half as thick again moved it by 0.01 eV on average (1%) and 0.08 at most, but on rutile TiO₂(110) the thickness moved it by up to 0.3 eV (12%). ", "notes": ["This is one patch of 1.5 nm² of one glass, whose sites differ from each other and from other patches'. It has strained small rings, and hollows about 5 Å deep.", "The energies here count from a higher, metastable form."], "adsorption_energy_eV": {"r²SCAN+rVV10": -0.36, "rev-vdW-DF2": -0.27, "RPBE-D3": -0.21, "HSE06-D3": -0.26, "ωB97M-V": -0.35}, "agreement": "The 5 functionals agree on the sign. They span 0.15 eV, or 42% of r²SCAN+rVV10's value.", "in_r²SCAN+rVV10": {"geometry": {"about": "A bond here is a distance within 0.4 Å of the sum of two covalent radii, or 0.3 Å with H.", "binding": "No atom of it is within bonding distance of the surface, and it has no ordinary hydrogen bond.", "pair_that_comes_nearest_to_a_bond_ang": {"adsorbate F to surface O": 2.97}, "height_of_its_lowest_F_over_the_outermost_O_ang": -2.01, "its_most_changed_bonds_free_and_adsorbed_ang": {"C–F": [[1.324, 1.334], [1.324, 1.32], [1.324, 1.322], [1.324, 1.323]]}, "largest_move_in_the_slab_but_for_H_ang": {"O": 0.02}, "shortest_distance_to_its_periodic_images_ang": 10.02}, "parts_of_the_energy_eV": {"straining_the_slab": 0.0, "straining_the_adsorbate": 0.0, "joining_the_two_in_those_shapes": -0.36}, "rVV10's_term_within_the_whole_eV": -0.22, "bader_charges_e": {"net_on_the_adsorbate's_atoms": -0.02}, "dipole_of_the_free_adsorbate_debye": 0.0, "shift_of_the_vacuum_level_on_adsorption_eV": -0.02, "vibrations": {"about": "Harmonic and unscaled. The slab is fixed. Modes against the surface are rough, and those under 100 cm⁻¹ aren't listed.", "free_per_cm": [1242, 1238, 1238, 901, 623, 623, 623, 429, 429], "adsorbed_per_cm": [1242, 1239, 1198, 899, 623, 621, 619, 431, 429], "change_of_zero_point_energy_on_adsorption_eV": 0.01}, "other_relaxed_structures": [{"binding": "No atom of it is within bonding distance of the surface. It accepts 1 hydrogen bond.", "energy_from_the_same_zero_eV": -0.31}], "structure": {"about": "In Å, from the slab's nearest atom, with z along the outward normal.", "cell_ang": [[12.048, 0.0, 0.0], [-0.184, 12.041, 0.0], [0.0, 0.0, 28.0]], "adsorbate": ["C -3.23 2.07 -0.64", "F -3.42 3.32 -0.26", "F -2.81 2.04 -1.90", "F -2.33 1.49 0.14", "F -4.38 1.41 -0.54"], "nearest_atoms_of_the_slab": ["H 0.00 0.00 0.00", "O -3.38 3.33 -4.51", "O -5.55 3.48 -2.38", "O -0.40 3.70 -0.71", "O 0.83 1.40 -0.45", "O -5.24 5.80 -1.20", "O -0.21 -0.95 0.11", "O -5.82 0.87 -3.43", "H -0.48 4.64 -0.95", "O -1.11 4.30 -3.59", "H -7.70 1.01 -0.14", "O 0.43 2.35 -2.91", "Si -2.56 4.70 -4.17", "Si -6.34 2.42 -3.34", "Si -6.34 4.75 -1.71", "Si 0.73 2.76 -1.35", "O -3.55 5.55 -3.23", "O -2.94 6.97 -1.14", "Si -4.15 6.57 -2.12", "O -0.39 -0.94 -2.55"]}}, "orbital_levels_from_the_vacuum_eV": {"about": "A thin slab's edges differ from a thick crystal's, and may be those of either face. An empty level within 1.2 eV of the vacuum is left out.", "r²SCAN+rVV10": {"clean_slab_over_the_whole_zone": {"highest_filled": -8.15, "lowest_empty": -1.94}, "free_adsorbate": {"highest_filled": -10.92}, "with_the_adsorbate_on_the_mesh": {"highest_filled": -8.14, "lowest_empty": -1.91, "shares_of_those_on_the_adsorbate": [0.0, 0.03]}}, "HSE06": {"clean_slab_over_the_whole_zone": {"highest_filled": -9.09, "lowest_empty": -1.75}, "free_adsorbate": {"highest_filled": -12.25}, "with_the_adsorbate_on_the_mesh": {"highest_filled": -9.07, "lowest_empty": -1.71, "shares_of_those_on_the_adsorbate": [0.0, 0.03]}}}, "runs_below": "They are those on the slab with its adsorbate, and any that ran out of memory. The references' had like inputs, and are left out with their warnings. The first steps were stopped after six on purpose, which the DFT code can call a failure.", "run_times": ["relaxations with a learned potential, and not DFT (106 atoms): 24 s on one shared H100.", "search for poses with the learned potential PET-MAD-S 1.6.0 and D3 (106 atoms): 1,568 s on 16 vCPUs (AMD EPYC).", "r²SCAN+rVV10 first steps from several poses in the DFT code, 3 runs (106 atoms): 181 to 375 s each on 8 vCPUs (AMD EPYC).", "r²SCAN+rVV10 relaxation, 3 runs (106 atoms): 189 to 228 s each on 8 vCPUs (AMD EPYC).", "r²SCAN+rVV10 forces at displaced structures, for vibrations, in the DFT code (106 atoms): 813 s on 8 vCPUs (AMD EPYC).", "r²SCAN+rVV10 single point, 3 runs (106 atoms): 106 to 277 s each on 8 vCPUs (Intel Xeon).", "rev-vdW-DF2 and RPBE single points (106 atoms): 44 s on 8 vCPUs (AMD EPYC).", "HSE06 single point (106 atoms): 19 s on one H200.", "ωB97M-V single point (106 atoms): 17 s on one H200."]}